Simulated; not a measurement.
{"series": "ZrO2 with 4 Ce on cation sites, in a cell of 32 formula units, as a (111) film", "what_changes": "the strain", "about": "These values are gathered from the members' own records, and the series may have further members that aren't given here. A pair of members is compared in the methods that have both. The methods disagree on it if two put it in opposite orders, each by more than any stated margin, and it's otherwise too close to tell if one is within that margin. Signs are counted likewise. A percentage is null where the mean size is within the margin. Agreement between methods doesn't show that they're right.", "quantities": [{"quantity": "the tetragonal (P4₂/nmc) phase's energy over that of the polar phase in the film's named orientation, in meV per formula unit"}, {"quantity": "the best-oriented polar phase's energy over that of the polar phase in the film's named orientation, in meV per formula unit"}, {"quantity": "the polar phase's gap, in eV", "methods_and_checks": ["DFT, from structures that the learned potential PET-MAD proposed. Each semilocal functional has its own relaxations, and any other method is a single point on those of r²SCAN+rVV10. A film is a bulk cell, strained from its own composition's stress-free polar phase. The gap counts a defect's level. The nearest checks against measurements follow. The HSE06 gap, against a film of Hf0.5Zr0.5O2: 6% too high on 1 value (mark 10%). This met our marks."], "agreement": {"margin": 0.03, "all methods": {"on_each_pair's_order": {"agree": 3, "disagree": 0}}}}, {"quantity": "the barrier to uniform reversal by the tetragonal structure, in meV per formula unit"}, {"quantity": "the barrier to uniform reversal across the cation planes, in meV per formula unit"}, {"quantity": "the barrier on the lowest free path found, in meV per formula unit"}, {"quantity": "the polarisation that reverses by the tetragonal structure, in μC/cm²", "methods_and_checks": ["DFT, from structures that the learned potential PET-MAD proposed. Each semilocal functional has its own relaxations, and any other method is a single point on those of r²SCAN+rVV10. A film is a bulk cell, strained from its own composition's stress-free polar phase. The nearest checks against measurements follow, for r²SCAN+rVV10. The polarisation by the tetragonal route, against spontaneous ones inferred from Y-doped HfO2 films: 12% off on 3 values (mark 20%). This met our marks. That polarisation, against √3 times the remanent one of (111) HfO2 films with Ce, Y or Zr: 2.1 times as large on 5 values (mark 20%); the changes are 46% off; 2 of 2 go the right way. This missed our marks. A remanent value counts only the part of a film that is polar and switches."], "agreement": {"margin": 0.3, "all methods": {"on_each_pair's_order": {"agree": 3, "disagree": 0}}}}, {"quantity": "the polarisation that reverses across the cation planes, in μC/cm²", "methods_and_checks": ["DFT, from structures that the learned potential PET-MAD proposed. Each semilocal functional has its own relaxations, and any other method is a single point on those of r²SCAN+rVV10. A film is a bulk cell, strained from its own composition's stress-free polar phase. The nearest checks against measurements follow, for r²SCAN+rVV10. The polarisation by the tetragonal route, against spontaneous ones inferred from Y-doped HfO2 films: 12% off on 3 values (mark 20%). This met our marks. That polarisation, against √3 times the remanent one of (111) HfO2 films with Ce, Y or Zr: 2.1 times as large on 5 values (mark 20%); the changes are 46% off; 2 of 2 go the right way. This missed our marks. A remanent value counts only the part of a film that is polar and switches."], "agreement": {"margin": 0.3, "all methods": {"on_each_pair's_order": {"agree": 2, "disagree": 0, "too_close_to_tell": 1}}}}]}